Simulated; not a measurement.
{"formula": "La2MgPt3Zn4", "space_group": "P-4m2", "property": "plasma frequency and Fermi velocity", "method": {"name": "r²SCAN", "program": "The DFT code and BoltzTraP2 26.3.1", "known_error": "In our tests on 28 metals, its plasma frequencies missed the measured ones by 13% in the median and were mostly too high, most of all in the magnets Fe and FeSn, at 1.7 and 2.6 times the measured."}, "notes": ["BoltzTraP2 interpolated the bands from 676 irreducible k-points. The sums over the Fermi surface are at 300 K, without spin–orbit coupling. The plasma frequency is Drude's, unscreened. All electrons are taken to have one mean free path λ, which isn't calculated. Correlations that make electrons heavier are left out."], "structure": {"cell": {"a": 4.098, "c": 11.738}, "sites": [["La", "2g", 0, 0.5, 0.2643], ["Mg", "1a", 0, 0, 0], ["Pt", "1b", 0.5, 0.5, 0], ["Pt", "2g", 0, 0.5, 0.6377], ["Zn", "1c", 0.5, 0.5, 0.5], ["Zn", "1d", 0, 0, 0.5], ["Zn", "2g", 0, 0.5, 0.8592]], "relaxed_in": "r²SCAN", "starting_structure": "a calculated one from the Alexandria database"}, "values": {"plasma_frequency_eV": 4.09, "rms_fermi_velocity_1e5_m_per_s": 4.96, "resistivity_times_mean_free_path_1e-16_ohm_m2": 15.3, "lowest_plasma_frequency_eV": 2.79, "highest_plasma_frequency_eV": 4.61, "resistivity_times_mean_free_path_along_best_axis_1e-16_ohm_m2": 12.3, "resistivity_times_mean_free_path_along_worst_axis_1e-16_ohm_m2": 30.2}, "ground_state": {"method": "r²SCAN", "program": "dft", "energy_above_hull_meV_per_atom": 54, "magnetic_order": "none"}, "notes_on_the_results": {"notes": ["The plasma frequency is 4.61 eV in the ab plane and 2.79 along c, with a root mean square of 4.09. On their own k-mesh, these sums have 0.51 states per eV and atom at the Fermi level.", "The resistivity times λ is 12.3 × 10⁻¹⁶ Ω m² in the ab plane and 30.2 along c, with a harmonic mean of 15.3."]}, "run_times": {"this_property": ["r²SCAN single point with band energies (10 atoms, 256 k-points, bands at 50 k-points): 23 s on 4 vCPUs (AMD EPYC).", "r²SCAN single point with band energies, 6 runs (10 atoms, 256 k-points): from 15 s (bands at 115 k-points) to 46 s (bands at 676 k-points) on 16 vCPUs (AMD EPYC), summing to 2.7 min.", "BoltzTraP2, band interpolation and Boltzmann transport, 4 runs (10 atoms, 9 bands): from 7 s (50 irreducible k-points) to 10 s (676 irreducible k-points) on 4 vCPUs (AMD EPYC), summing to 31 s.", "Together these used 47 vCPU-minutes."]}}